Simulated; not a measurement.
{"formula": "Ti6FeNi5", "space_group": "P2/m", "property": "relaxed structure and formation energy", "method": {"name": "r²SCAN", "program": "dft", "known_error": "On magnetic metals in our tests, it missed measured formation enthalpies by 0.08 eV per atom and volumes by 2% on average. Its competing phases and elements may have used any of our builds. Put on one zero, their energies agreed within 0.13 meV per atom in nine of ten, but about one magnetic run in fifty ended in another state."}, "notes": ["A learned potential took the relaxation's first steps, and DFT finished it. No distortion of lower symmetry was looked for, except any that an order of spins or orbitals brings, so the crystal may be unstable against one.", "The hull is built from a list of measured and predicted phases of these elements, in the same method. Most of those were relaxed by a learned potential and then loosely by DFT, which in a few left the potential's cell as it was.", "In our tests the cohesive energies of 22 transition metals missed by 0.4 eV per atom on average, and a compound carries its elements' errors in proportion.", "The states at the Fermi level are averaged over about 0.1 eV.", "A label such as Ti1 counts that element's sites, in the structure's order.", "The formation energy is relative to ω-Ti (lower in r²SCAN than its usual form), ferromagnetic bcc Fe and ferromagnetic fcc Ni.", "Our list of phases has no other structure of this formula, so none was compared.", "r²SCAN puts the magnetic metals Cr, Fe and Co too low in energy beside many of their compounds, so one that has been made can seem unstable, most of all where that element is among its competing phases. In our tests, the formation energies of CoSb, Co₂P, Zr₂Co, HfCo₂, FeGe, FeSi and Cr₃Si lay about 0.1 to 0.2 eV per atom above measured ones, but those of Pt's alloys with Cr or Fe (CrPt₃, FePt, FePt₃ and Fe₃Pt) lay about as far below.", "r²SCAN can give a metal moments that are too large, or that the real one lacks, and can choose the wrong order."], "caution": "Some of these results are doubtful; see the notes after them.", "structure": {"cell": {"a": 4.36, "b": 5.838, "c": 6.591, "beta": 107.38}, "sites": [["Ti", "2i", 0, 0.2482, 0], ["Ti", "4o", 0.3593, 0.2484, 0.662], ["Fe", "1d", 0.5, 0, 0], ["Ni", "1e", 0.5, 0.5, 0], ["Ni", "2m", 0.1026, 0, 0.3236], ["Ni", "2n", 0.0994, 0.5, 0.3205]], "relaxed_in": "r²SCAN", "before_relaxation": {"source": "a calculated one from the Alexandria database", "space_group": "P2/m", "cell": {"a": 4.439, "b": 5.709, "c": 6.744, "beta": 108.83}, "sites": [["Ti", "2i", 0, 0.2464, 0], ["Ti", "4o", 0.3651, 0.2475, 0.6675], ["Fe", "1d", 0.5, 0, 0], ["Ni", "1e", 0.5, 0.5, 0], ["Ni", "2m", 0.1025, 0, 0.331], ["Ni", "2n", 0.1057, 0.5, 0.3289]]}}, "values": {"formation_energy_eV_per_atom": -0.321, "energy_above_hull_meV_per_atom": 50, "cohesive_energy_eV_per_atom": 4.99, "band_gap_eV": 0.0, "states_at_fermi_level_per_eV_per_atom": 0.93, "unenhanced_sommerfeld_coefficient_mJ_per_K2_per_mol_of_atoms": 2.19, "density_g_per_cm3": 6.6, "volume_Å3_per_atom": 13.34, "magnetic_order": "ferrimagnetic", "kind_of_order_is_decided_in_this_method": false, "net_moment_μB_per_formula_unit": 1.62, "dimensions_of_bonding": 3, "is_polar": false, "nearest_neighbours_Å": {"Ti–Ni": 2.5, "Ti–Fe": 2.57}, "neighbours": {"Ti1": "6 Ni (2 at 2.50, 2 at 2.51 and 2 at 2.63 Å), 2 Fe at 2.62 Å and 6 Ti at 2.90 to 3.08 Å", "Ti2": "7 Ni at 2.51 to 2.75 Å, 1 Fe at 2.57 Å and 6 Ti at 2.76 to 3.22 Å", "Fe": "8 Ti (4 at 2.57 and 4 at 2.62 Å) and 4 Ni (2 at 2.85 and 2 at 2.92 Å)", "Ni1": "8 Ti (4 at 2.58 and 4 at 2.63 Å), 2 Ni at 2.83 Å and 2 Fe at 2.92 Å", "Ni2": "8 Ti (4 at 2.51, 2 at 2.62 and 2 at 2.74 Å), 3 Ni (1 at 2.73 and 2 at 2.92 Å) and 1 Fe at 2.85 Å", "Ni3": "8 Ti at 2.50 to 2.75 Å and 4 Ni (1 at 2.75, 1 at 2.83 and 2 at 2.92 Å)"}, "lowest_mixture_of_other_formulas": [{"formula": "TiNi", "space_group": "Cmcm", "share_of_atoms": 0.833, "formation_energy_eV_per_atom": -0.4, "structure_is_from": "the Materials Project"}, {"formula": "TiFe", "space_group": "Pm-3m", "share_of_atoms": 0.167, "formation_energy_eV_per_atom": -0.228, "structure_is_from": "the Materials Project"}], "energy_above_that_mixture_meV_per_atom": 50}, "notes_on_the_results": {"notes": ["The magnetic order is undecided, since the lowest states are too close to rank with confidence."]}, "run_times": {"relaxation_and_ground_state": ["The learned potential PET-OMat, first guess at the structure, which DFT may not use (12 atoms): 7 s on 4 vCPUs (Intel Xeon).", "r²SCAN single point, 2 runs (12 atoms): 41 s (60 k-points, spin-polarised) and 46 s (280 k-points, light settings) on 4 vCPUs (Intel Xeon).", "r²SCAN single point, 25 runs (spin-polarised): from 10 s (12 atoms, 280 k-points, light settings) to 5.0 min (48 atoms, 144 k-points) on 16 vCPUs, summing to 23 min.", "r²SCAN relaxation, 6 runs (spin-polarised): from 77 s (24 atoms, 140 k-points, 7 steps) to 3.3 min (24 atoms, 288 k-points, 6 steps) on 16 vCPUs, summing to 13 min.", "r²SCAN single point (12 atoms, 280 k-points, spin-polarised, light settings): 4.7 min on 16 vCPUs (AMD EPYC).", "r²SCAN single point with band energies (12 atoms, 576 k-points, bands at 392 k-points, spin-polarised): 98 s on 16 vCPUs (Intel Xeon).", "Together these used 11 vCPU-hours."]}}